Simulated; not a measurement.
{"material": "amorphous P₀.₈Sc₀.₂O₂.₃ on GaN", "family": "amorphous insulators on GaN and silicon carbide", "design": {"channel": "GaN", "host": "P", "guest": "Sc", "share": 0.2, "nitrogen": 0}, "what": "one periodic stack of amorphous P₀.₈Sc₀.₂O₂.₃ and GaN(0001), with two interfaces", "formula": "Ga120Sc7H18N120O87P27", "method": "Quenched from the melt with the learned potential PET-MAD, and partly relaxed in r²SCAN with the channel's inner planes held. The barriers use this stack's line-up, HSE06 edges for the channel, and dielectric-dependent PBE0 edges for the vibrating glass. The channel is two mirrored halves, whose backs are capped with hydrogen and face each other across a gap.", "check_against_measurements": {"summary": "Barriers for holes were compared with 18 photoemission values from three groups, mostly of simple oxides on GaN. A change of insulator within one group's values was 0.63 eV off, against 1.03 eV for predicting no change, but among the metal oxides alone it was hardly better than predicting no change. Barriers for electrons failed the same check (1.6 eV off, no better than no change), and oxynitrides, the interface's own dipole and the other properties are unchecked.", "properties": {"barrier for holes": {"bar": "missed, with an error in a change of 0.63 eV, where 0.5 was allowed and predicting no change gives 1.03", "least_change_taken_as_resolved": "0.65 eV"}}, "failed": {"barrier for electrons": "an error in a change of 1.63 eV, against a bar of 0.50 and 1.60 for predicting no change"}}, "known_limit": "Against 12 measured cases on GaN and SiC, ten of this method's conduction edges were within about 0.8 eV, as often high as low. MgO's was about 3 eV too low, and that of an oxide of Al and Ti 1.5 eV too high. So a change in the barrier for electrons between insulators was no better than predicting none.", "caveats": ["By our own rule, a cell is partly crystallised if its cations' strongest Bragg peak is over half a perfect crystal's. Glassy ones have 0.15 to 0.4 of it, and some lie between.", "The hybrid's gaps of these glasses can miss those of real films by about 2 eV either way. Silica's is 9.9 eV against a measured 8.9 (Afanas'ev and Stesmans, 2000), and MgO's barriers on GaN are 2.3 eV for holes and 0.1 for electrons, against a measured 1.2 and 2.8 (Supardan and colleagues, 2019)."], "quench_ps": 13.8, "partly_crystallised": false, "strongest_bragg_peak_of_the_cations": 0.26, "barriers_ev": {"electrons": 3.502, "holes": 2.199}, "r2scan_gap_at_one_k_point_ev": 1.758, "largest_force_left_ev_angstrom": 0.126, "structure_from_learned_potential": {"lattice_angstrom": [[9.567, 5.524, 0.0], [-9.567, 5.524, 0.0], [0.0, 0.0, 48.945]], "sites_fractional": [["Ga", 0.0038, 0.4982, 0.5749], ["Ga", 0.1785, 0.8309, 0.5758], ["Ga", 0.0052, 0.0015, 0.5738], ["Ga", 0.1709, 0.3373, 0.5724], ["Ga", 0.3383, 0.6802, 0.5768], ["Ga", 0.3369, 0.1713, 0.5717], ["Ga", 0.501, 0.5004, 0.571], ["Ga", 0.6746, 0.8332, 0.5705], ["Ga", 0.4876, 0.9912, 0.5763], ["Ga", 0.6669, 0.3333, 0.5722], ["Ga", 0.8363, 0.6684, 0.5708], ["Ga", 0.826, 0.1571, 0.5737], ["N", 0.1638, 0.6599, 0.5603], ["N", 0.3313, 0.0033, 0.5598], ["N", 0.1689, 0.1694, 0.5605], ["N", 0.3351, 0.5067, 0.5598], ["N", 0.5097, 0.8365, 0.5604], ["N", 0.5033, 0.3365, 0.5586], ["N", 0.6685, 0.6642, 0.559], ["N", 0.8417, 0.0023, 0.5592], ["N", 0.6628, 0.1627, 0.561], ["N", 0.8371, 0.4985, 0.5612], ["N", 0.0056, 0.8363, 0.5604], ["N", 0.9962, 0.3276, 0.5622], ["Ga", 0.1667, 0.666, 0.5209], ["Ga", 0.333, 0.9996, 0.5205], ["Ga", 0.1669, 0.1667, 0.5203], ["Ga", 0.3335, 0.5022, 0.5205], ["Ga", 0.5001, 0.8336, 0.5208], ["Ga", 0.5003, 0.3335, 0.5195], ["Ga", 0.6666, 0.6662, 0.5194], ["Ga", 0.8352, 0.0009, 0.5199], ["Ga", 0.6652, 0.1648, 0.521], ["Ga", 0.8344, 0.4993, 0.5205], ["Ga", 0.0023, 0.835, 0.5207], ["Ga", 0.9991, 0.3326, 0.521], ["N", 0.0, 0.5, 0.5071], ["N", 0.1667, 0.8333, 0.5071], ["N", 0.0, 0.0, 0.5071], ["N", 0.1667, 0.3333, 0.5071], ["N", 0.3333, 0.6667, 0.5071], ["N", 0.3333, 0.1667, 0.5071], ["N", 0.5, 0.5, 0.5071], ["N", 0.6667, 0.8333, 0.5071], ["N", 0.5, 0.0, 0.5071], ["N", 0.6667, 0.3333, 0.5071], ["N", 0.8333, 0.6667, 0.5071], ["N", 0.8333, 0.1667, 0.5071], ["Ga", 0.0, 0.5, 0.4671], ["Ga", 0.1667, 0.8333, 0.4671], ["Ga", 0.0, 0.0, 0.4671], ["Ga", 0.1667, 0.3333, 0.4671], ["Ga", 0.3333, 0.6667, 0.4671], ["Ga", 0.3333, 0.1667, 0.4671], ["Ga", 0.5, 0.5, 0.4671], ["Ga", 0.6667, 0.8333, 0.4671], ["Ga", 0.5, 0.0, 0.4671], ["Ga", 0.6667, 0.3333, 0.4671], ["Ga", 0.8333, 0.6667, 0.4671], ["Ga", 0.8333, 0.1667, 0.4671], ["N", 0.1667, 0.6667, 0.454], ["N", 0.3333, 1.0, 0.454], ["N", 0.1667, 0.1667, 0.454], ["N", 0.3333, 0.5, 0.454], ["N", 0.5, 0.8333, 0.454], ["N", 0.5, 0.3333, 0.454], ["N", 0.6667, 0.6667, 0.454], ["N", 0.8333, 1.0, 0.454], ["N", 0.6667, 0.1667, 0.454], ["N", 0.8333, 0.5, 0.454], ["N", 0.0, 0.8333, 0.454], ["N", 1.0, 0.3333, 0.454], ["Ga", 0.1667, 0.6667, 0.4141], ["Ga", 0.3333, 1.0, 0.4141], ["Ga", 0.1667, 0.1667, 0.4141], ["Ga", 0.3333, 0.5, 0.4141], ["Ga", 0.5, 0.8333, 0.4141], ["Ga", 0.5, 0.3333, 0.4141], ["Ga", 0.6667, 0.6667, 0.4141], ["Ga", 0.8333, 1.0, 0.4141], ["Ga", 0.6667, 0.1667, 0.4141], ["Ga", 0.8333, 0.5, 0.4141], ["Ga", 0.0, 0.8333, 0.4141], ["Ga", 1.0, 0.3333, 0.4141], ["N", 0.0, 0.5, 0.401], ["N", 0.1667, 0.8333, 0.401], ["N", 0.0, 0.0, 0.401], ["N", 0.1667, 0.3333, 0.401], ["N", 0.3333, 0.6667, 0.401], ["N", 0.3333, 0.1667, 0.401], ["N", 0.5, 0.5, 0.401], ["N", 0.6667, 0.8333, 0.401], ["N", 0.5, 0.0, 0.401], ["N", 0.6667, 0.3333, 0.401], ["N", 0.8333, 0.6667, 0.401], ["N", 0.8333, 0.1667, 0.401], ["Ga", 0.0, 0.5, 0.361], ["Ga", 0.1667, 0.8333, 0.361], ["Ga", 0.0, 0.0, 0.361], ["Ga", 0.1667, 0.3333, 0.361], ["Ga", 0.3333, 0.6667, 0.361], ["Ga", 0.3333, 0.1667, 0.361], ["Ga", 0.5, 0.5, 0.361], ["Ga", 0.6667, 0.8333, 0.361], ["Ga", 0.5, 0.0, 0.361], ["Ga", 0.6667, 0.3333, 0.361], ["Ga", 0.8333, 0.6667, 0.361], ["Ga", 0.8333, 0.1667, 0.361], ["N", 0.1667, 0.6667, 0.3479], ["N", 0.3333, 1.0, 0.3479], ["N", 0.1667, 0.1667, 0.3479], ["N", 0.3333, 0.5, 0.3479], ["N", 0.5, 0.8333, 0.3479], ["N", 0.5, 0.3333, 0.3479], ["N", 0.6667, 0.6667, 0.3479], ["N", 0.8333, 1.0, 0.3479], ["N", 0.6667, 0.1667, 0.3479], ["N", 0.8333, 0.5, 0.3479], ["N", 0.0, 0.8333, 0.3479], ["N", 1.0, 0.3333, 0.3479], ["H", 0.3333, 1.0, 0.3271], ["H", 0.1667, 0.1667, 0.3271], ["H", 0.3333, 0.5, 0.3271], ["H", 0.5, 0.8333, 0.3271], ["H", 0.6667, 0.6667, 0.3271], ["H", 0.6667, 0.1667, 0.3271], ["H", 0.8333, 0.5, 0.3271], ["H", 0.0, 0.8333, 0.3271], ["H", 1.0, 0.3333, 0.3271], ["Ga", 0.0027, 0.4999, 0.999], ["Ga", 0.1644, 0.849, 0.0005], ["Ga", 0.008, 0.993, 0.994], ["Ga", 0.1641, 0.3271, 0.0006], ["Ga", 0.3316, 0.6644, 0.0019], ["Ga", 0.3118, 0.1414, 0.0014], ["Ga", 0.4978, 0.4915, 0.9991], ["Ga", 0.6679, 0.8313, 0.0004], ["Ga", 0.499, 0.993, 0.0058], ["Ga", 0.6539, 0.3221, 0.0007], ["Ga", 0.8286, 0.6597, 0.0008], ["Ga", 0.828, 0.1611, 0.0007], ["N", 0.1641, 0.6724, 0.0117], ["N", 0.3364, 0.9937, 0.0166], ["N", 0.1575, 0.1628, 0.0138], ["N", 0.3313, 0.4949, 0.0125], ["N", 0.4999, 0.8251, 0.0143], ["N", 0.4862, 0.3175, 0.0127], ["N", 0.6627, 0.661, 0.0128], ["N", 0.836, 0.9987, 0.0119], ["N", 0.6662, 0.1651, 0.015], ["N", 0.8277, 0.4891, 0.0112], ["N", 0.989, 0.8258, 0.0138], ["N", 0.9975, 0.3309, 0.0119], ["Ga", 0.1661, 0.6685, 0.0525], ["Ga", 0.333, 0.9996, 0.0549], ["Ga", 0.1643, 0.1651, 0.0529], ["Ga", 0.3334, 0.4985, 0.0528], ["Ga", 0.5006, 0.8316, 0.0539], ["Ga", 0.4976, 0.3307, 0.0527], ["Ga", 0.6665, 0.6662, 0.0528], ["Ga", 0.8354, 1.0, 0.0519], ["Ga", 0.6677, 0.1675, 0.0541], ["Ga", 0.8329, 0.4987, 0.0525], ["Ga", 0.9987, 0.834, 0.0528], ["Ga", 0.9997, 0.3327, 0.0526], ["N", 0.0, 0.5, 0.0661], ["N", 0.1667, 0.8333, 0.0661], ["N", 0.0, 0.0, 0.0661], ["N", 0.1667, 0.3333, 0.0661], ["N", 0.3333, 0.6667, 0.0661], ["N", 0.3333, 0.1667, 0.0661], ["N", 0.5, 0.5, 0.0661], ["N", 0.6667, 0.8333, 0.0661], ["N", 0.5, 0.0, 0.0661], ["N", 0.6667, 0.3333, 0.0661], ["N", 0.8333, 0.6667, 0.0661], ["N", 0.8333, 0.1667, 0.0661], ["Ga", 0.0, 0.5, 0.1061], ["Ga", 0.1667, 0.8333, 0.1061], ["Ga", 0.0, 0.0, 0.1061], ["Ga", 0.1667, 0.3333, 0.1061], ["Ga", 0.3333, 0.6667, 0.1061], ["Ga", 0.3333, 0.1667, 0.1061], ["Ga", 0.5, 0.5, 0.1061], ["Ga", 0.6667, 0.8333, 0.1061], ["Ga", 0.5, 0.0, 0.1061], ["Ga", 0.6667, 0.3333, 0.1061], ["Ga", 0.8333, 0.6667, 0.1061], ["Ga", 0.8333, 0.1667, 0.1061], ["N", 0.1667, 0.6667, 0.1192], ["N", 0.3333, 1.0, 0.1192], ["N", 0.1667, 0.1667, 0.1192], ["N", 0.3333, 0.5, 0.1192], ["N", 0.5, 0.8333, 0.1192], ["N", 0.5, 0.3333, 0.1192], ["N", 0.6667, 0.6667, 0.1192], ["N", 0.8333, 1.0, 0.1192], ["N", 0.6667, 0.1667, 0.1192], ["N", 0.8333, 0.5, 0.1192], ["N", 0.0, 0.8333, 0.1192], ["N", 1.0, 0.3333, 0.1192], ["Ga", 0.1667, 0.6667, 0.1592], ["Ga", 0.3333, 1.0, 0.1592], ["Ga", 0.1667, 0.1667, 0.1592], ["Ga", 0.3333, 0.5, 0.1592], ["Ga", 0.5, 0.8333, 0.1592], ["Ga", 0.5, 0.3333, 0.1592], ["Ga", 0.6667, 0.6667, 0.1592], ["Ga", 0.8333, 1.0, 0.1592], ["Ga", 0.6667, 0.1667, 0.1592], ["Ga", 0.8333, 0.5, 0.1592], ["Ga", 0.0, 0.8333, 0.1592], ["Ga", 1.0, 0.3333, 0.1592], ["N", 0.0, 0.5, 0.1723], ["N", 0.1667, 0.8333, 0.1723], ["N", 0.0, 0.0, 0.1723], ["N", 0.1667, 0.3333, 0.1723], ["N", 0.3333, 0.6667, 0.1723], ["N", 0.3333, 0.1667, 0.1723], ["N", 0.5, 0.5, 0.1723], ["N", 0.6667, 0.8333, 0.1723], ["N", 0.5, 0.0, 0.1723], ["N", 0.6667, 0.3333, 0.1723], ["N", 0.8333, 0.6667, 0.1723], ["N", 0.8333, 0.1667, 0.1723], ["Ga", 0.0, 0.5, 0.2123], ["Ga", 0.1667, 0.8333, 0.2123], ["Ga", 0.0, 0.0, 0.2123], ["Ga", 0.1667, 0.3333, 0.2123], ["Ga", 0.3333, 0.6667, 0.2123], ["Ga", 0.3333, 0.1667, 0.2123], ["Ga", 0.5, 0.5, 0.2123], ["Ga", 0.6667, 0.8333, 0.2123], ["Ga", 0.5, 0.0, 0.2123], ["Ga", 0.6667, 0.3333, 0.2123], ["Ga", 0.8333, 0.6667, 0.2123], ["Ga", 0.8333, 0.1667, 0.2123], ["N", 0.1667, 0.6667, 0.2253], ["N", 0.3333, 1.0, 0.2253], ["N", 0.1667, 0.1667, 0.2253], ["N", 0.3333, 0.5, 0.2253], ["N", 0.5, 0.8333, 0.2253], ["N", 0.5, 0.3333, 0.2253], ["N", 0.6667, 0.6667, 0.2253], ["N", 0.8333, 1.0, 0.2253], ["N", 0.6667, 0.1667, 0.2253], ["N", 0.8333, 0.5, 0.2253], ["N", 0.0, 0.8333, 0.2253], ["N", 1.0, 0.3333, 0.2253], ["H", 0.3333, 1.0, 0.2462], ["H", 0.1667, 0.1667, 0.2462], ["H", 0.3333, 0.5, 0.2462], ["H", 0.5, 0.8333, 0.2462], ["H", 0.6667, 0.6667, 0.2462], ["H", 0.6667, 0.1667, 0.2462], ["H", 0.8333, 0.5, 0.2462], ["H", 0.0, 0.8333, 0.2462], ["H", 1.0, 0.3333, 0.2462], ["O", 0.9524, 0.8375, 0.6469], ["O", 0.9645, 0.5084, 0.7323], ["O", 0.561, 0.973, 0.7921], ["P", 0.3488, 0.4815, 0.6197], ["O", 0.5045, 0.0022, 0.9682], ["O", 0.2121, 0.4646, 0.9273], ["O", 0.8492, 0.991, 0.6482], ["P", 0.7836, 0.8946, 0.9424], ["O", 0.6183, 0.6355, 0.7306], ["P", 0.9952, 0.9994, 0.6427], ["O", 0.5448, 0.5905, 0.6815], ["O", 0.8837, 0.6706, 0.9646], ["P", 0.2058, 0.3203, 0.9332], ["P", 0.9281, 0.743, 0.7061], ["O", 0.1168, 0.3168, 0.8661], ["O", 0.0334, 0.4753, 0.8856], ["O", 0.1498, 0.5229, 0.8379], ["P", 0.8497, 0.6694, 0.9343], ["O", 0.9412, 0.6097, 0.6442], ["P", 0.7296, 0.7015, 0.824], ["O", 0.0305, 0.4927, 0.6134], ["O", 0.179, 0.2119, 0.7323], ["O", 0.5941, 0.9049, 0.6401], ["P", 0.8977, 0.6398, 0.8346], ["O", 0.3265, 0.6134, 0.6867], ["P", 0.3974, 0.0676, 0.6692], ["O", 0.2075, 0.151, 0.8774], ["O", 0.9849, 0.741, 0.9184], ["O", 0.8214, 0.6677, 0.6088], ["O", 0.6135, 0.1784, 0.8234], ["O", 0.0314, 0.7077, 0.6946], ["Sc", 0.55, 0.3833, 0.9329], ["O", 0.2624, 0.798, 0.8722], ["P", 0.6257, 0.1281, 0.9547], ["O", 0.1323, 0.4099, 0.722], ["O", 0.542, 0.4755, 0.9645], ["O", 0.7713, 0.1591, 0.9633], ["O", 0.7858, 0.1021, 0.6108], ["O", 0.5154, 0.0708, 0.6136], ["O", 0.3589, 0.6222, 0.6143], ["O", 0.6138, 0.262, 0.9609], ["O", 0.891, 0.6908, 0.7366], ["O", 0.7158, 0.1449, 0.8805], ["O", 0.6607, 0.8423, 0.9627], ["O", 0.0934, 0.0823, 0.6649], ["O", 0.5955, 0.0871, 0.9244], ["Sc", 0.1136, 0.5653, 0.7024], ["P", 0.0184, 0.4622, 0.8163], ["O", 0.0185, 0.4577, 0.6658], ["O", 0.0355, 0.4189, 0.7896], ["O", 0.158, 0.2823, 0.9625], ["Sc", 0.5114, 0.6341, 0.7634], ["O", 0.4742, 0.9903, 0.6753], ["P", 0.4554, 0.8371, 0.776], ["O", 0.6418, 0.3312, 0.6103], ["O", 0.0854, 0.7128, 0.765], ["O", 0.9222, 0.972, 0.9581], ["O", 0.7642, 0.9604, 0.9173], ["O", 0.6957, 0.0022, 0.8346], ["O", 0.4801, 0.4842, 0.6093], ["O", 0.1975, 0.6793, 0.9262], ["P", 0.4161, 0.892, 0.8678], ["P", 0.6331, 0.562, 0.7055], ["O", 0.5332, 0.8236, 0.7518], ["O", 0.9261, 0.3467, 0.8399], ["P", 0.5915, 0.0374, 0.8221], ["O", 0.401, 0.7032, 0.7919], ["O", 0.8323, 0.5232, 0.7749], ["O", 0.0831, 0.2166, 0.9137], ["O", 0.9683, 0.8944, 0.7064], ["P", 0.2163, 0.8171, 0.7466], ["O", 0.5894, 0.278, 0.8995], ["Sc", 0.1626, 0.0584, 0.7078], ["O", 0.9021, 0.7672, 0.8189], ["O", 0.3243, 0.6412, 0.9642], ["O", 0.3394, 0.877, 0.769], ["O", 0.7702, 0.7529, 0.9303], ["O", 0.3417, 0.4513, 0.6516], ["O", 0.087, 0.7975, 0.6104], ["O", 0.5038, 0.2132, 0.6525], ["O", 0.749, 0.5253, 0.9235], ["P", 0.7306, 0.9617, 0.6257], ["O", 0.3401, 0.3285, 0.9255], ["O", 0.3284, 0.3929, 0.7], ["O", 0.2006, 0.937, 0.7371], ["O", 0.943, 0.0652, 0.8743], ["O", 0.1799, 0.9969, 0.9771], ["P", 0.9327, 0.5897, 0.7528], ["O", 0.711, 0.7723, 0.8481], ["P", 0.9523, 0.7299, 0.6259], ["Sc", 0.3843, 0.8596, 0.6389], ["O", 0.4516, 0.0354, 0.8827], ["O", 0.9701, 0.575, 0.8177], ["O", 0.0348, 0.0354, 0.6129], ["O", 0.9581, 0.6707, 0.8624], ["O", 0.2843, 0.9747, 0.6488], ["O", 0.4395, 0.9259, 0.8367], ["P", 0.5991, 0.1506, 0.8945], ["O", 0.1969, 0.6831, 0.6474], ["O", 0.3746, 0.192, 0.6091], ["O", 0.7321, 0.5578, 0.8344], ["O", 0.6485, 0.6748, 0.7984], ["O", 0.2116, 0.3575, 0.61], ["P", 0.1956, 0.5753, 0.9459], ["O", 0.3488, 0.1191, 0.693], ["O", 0.0585, 0.497, 0.9621], ["O", 0.7815, 0.6622, 0.6914], ["O", 0.2473, 0.7342, 0.7265], ["O", 0.6006, 0.4178, 0.7077], ["O", 0.7276, 0.8489, 0.607], ["P", 0.3832, 0.521, 0.6804], ["Sc", 0.73, 0.9556, 0.8728], ["P", 0.5087, 0.203, 0.6207], ["O", 0.3371, 0.8323, 0.5979], ["P", 0.0552, 0.5569, 0.6421], ["O", 0.3423, 0.456, 0.7505], ["Sc", 0.0894, 0.6847, 0.8937], ["P", 0.2384, 0.3675, 0.7284], ["O", 0.5129, 0.8457, 0.879], ["P", 0.0888, 0.1699, 0.8822], ["P", 0.0554, 0.4114, 0.8609]]}, "structure_after_r2scan": {"lattice_angstrom": [[9.567, 5.524, 0.0], [-9.567, 5.524, 0.0], [0.0, 0.0, 48.945]], "sites_fractional": [["Ga", 0.0027, 0.4989, 0.5748], ["Ga", 0.1777, 0.8323, 0.5756], ["Ga", 0.0048, 0.003, 0.5734], ["Ga", 0.1706, 0.3387, 0.5727], ["Ga", 0.3379, 0.6824, 0.5766], ["Ga", 0.3363, 0.1725, 0.5714], ["Ga", 0.5001, 0.5017, 0.5712], ["Ga", 0.6732, 0.8342, 0.5706], ["Ga", 0.4863, 0.9931, 0.5761], ["Ga", 0.6663, 0.3347, 0.5721], ["Ga", 0.8359, 0.6699, 0.5705], ["Ga", 0.8248, 0.1577, 0.5736], ["N", 0.1631, 0.6609, 0.5604], ["N", 0.3306, 0.0048, 0.5595], ["N", 0.1685, 0.171, 0.5605], ["N", 0.3345, 0.5076, 0.5598], ["N", 0.5088, 0.838, 0.5603], ["N", 0.503, 0.3383, 0.5586], ["N", 0.6677, 0.6655, 0.559], ["N", 0.8407, 0.0029, 0.5593], ["N", 0.6622, 0.1642, 0.5609], ["N", 0.8367, 0.4999, 0.5611], ["N", 0.0052, 0.8378, 0.5602], ["N", 0.9958, 0.3285, 0.5624], ["Ga", 0.1667, 0.6662, 0.5209], ["Ga", 0.3329, 0.9998, 0.5204], ["Ga", 0.1668, 0.1671, 0.5203], ["Ga", 0.3334, 0.5022, 0.5205], ["Ga", 0.5, 0.8338, 0.5207], ["Ga", 0.5004, 0.334, 0.5195], ["Ga", 0.6663, 0.6663, 0.5195], ["Ga", 0.835, 0.0009, 0.5199], ["Ga", 0.665, 0.165, 0.521], ["Ga", 0.8344, 0.4996, 0.5205], ["Ga", 0.0022, 0.8352, 0.5206], ["Ga", 0.9992, 0.3327, 0.5211], ["N", 0.0, 0.5, 0.5071], ["N", 0.1667, 0.8333, 0.5071], ["N", 0.0, 0.0, 0.5071], ["N", 0.1667, 0.3333, 0.5071], ["N", 0.3333, 0.6667, 0.5071], ["N", 0.3333, 0.1667, 0.5071], ["N", 0.5, 0.5, 0.5071], ["N", 0.6667, 0.8333, 0.5071], ["N", 0.5, 0.0, 0.5071], ["N", 0.6667, 0.3333, 0.5071], ["N", 0.8333, 0.6667, 0.5071], ["N", 0.8333, 0.1667, 0.5071], ["Ga", 0.0, 0.5, 0.4671], ["Ga", 0.1667, 0.8333, 0.4671], ["Ga", 0.0, 0.0, 0.4671], ["Ga", 0.1667, 0.3333, 0.4671], ["Ga", 0.3333, 0.6667, 0.4671], ["Ga", 0.3333, 0.1667, 0.4671], ["Ga", 0.5, 0.5, 0.4671], ["Ga", 0.6667, 0.8333, 0.4671], ["Ga", 0.5, 0.0, 0.4671], ["Ga", 0.6667, 0.3333, 0.4671], ["Ga", 0.8333, 0.6667, 0.4671], ["Ga", 0.8333, 0.1667, 0.4671], ["N", 0.1667, 0.6667, 0.454], ["N", 0.3333, 1.0, 0.454], ["N", 0.1667, 0.1667, 0.454], ["N", 0.3333, 0.5, 0.454], ["N", 0.5, 0.8333, 0.454], ["N", 0.5, 0.3333, 0.454], ["N", 0.6667, 0.6667, 0.454], ["N", 0.8333, 1.0, 0.454], ["N", 0.6667, 0.1667, 0.454], ["N", 0.8333, 0.5, 0.454], ["N", 0.0, 0.8333, 0.454], ["N", 1.0, 0.3333, 0.454], ["Ga", 0.1667, 0.6667, 0.4141], ["Ga", 0.3333, 1.0, 0.4141], ["Ga", 0.1667, 0.1667, 0.4141], ["Ga", 0.3333, 0.5, 0.4141], ["Ga", 0.5, 0.8333, 0.4141], ["Ga", 0.5, 0.3333, 0.4141], ["Ga", 0.6667, 0.6667, 0.4141], ["Ga", 0.8333, 1.0, 0.4141], ["Ga", 0.6667, 0.1667, 0.4141], ["Ga", 0.8333, 0.5, 0.4141], ["Ga", 0.0, 0.8333, 0.4141], ["Ga", 1.0, 0.3333, 0.4141], ["N", 0.0, 0.5, 0.401], ["N", 0.1667, 0.8333, 0.401], ["N", 0.0, 0.0, 0.401], ["N", 0.1667, 0.3333, 0.401], ["N", 0.3333, 0.6667, 0.401], ["N", 0.3333, 0.1667, 0.401], ["N", 0.5, 0.5, 0.401], ["N", 0.6667, 0.8333, 0.401], ["N", 0.5, 0.0, 0.401], ["N", 0.6667, 0.3333, 0.401], ["N", 0.8333, 0.6667, 0.401], ["N", 0.8333, 0.1667, 0.401], ["Ga", 0.0, 0.5, 0.361], ["Ga", 0.1667, 0.8333, 0.361], ["Ga", 0.0, 0.0, 0.361], ["Ga", 0.1667, 0.3333, 0.361], ["Ga", 0.3333, 0.6667, 0.361], ["Ga", 0.3333, 0.1667, 0.361], ["Ga", 0.5, 0.5, 0.361], ["Ga", 0.6667, 0.8333, 0.361], ["Ga", 0.5, 0.0, 0.361], ["Ga", 0.6667, 0.3333, 0.361], ["Ga", 0.8333, 0.6667, 0.361], ["Ga", 0.8333, 0.1667, 0.361], ["N", 0.1667, 0.6667, 0.3479], ["N", 0.3333, 1.0, 0.3479], ["N", 0.1667, 0.1667, 0.3479], ["N", 0.3333, 0.5, 0.3479], ["N", 0.5, 0.8333, 0.3479], ["N", 0.5, 0.3333, 0.3479], ["N", 0.6667, 0.6667, 0.3479], ["N", 0.8333, 1.0, 0.3479], ["N", 0.6667, 0.1667, 0.3479], ["N", 0.8333, 0.5, 0.3479], ["N", 0.0, 0.8333, 0.3479], ["N", 1.0, 0.3333, 0.3479], ["H", 0.3333, 1.0, 0.3271], ["H", 0.1667, 0.1667, 0.3271], ["H", 0.3333, 0.5, 0.3271], ["H", 0.5, 0.8333, 0.3271], ["H", 0.6667, 0.6667, 0.3271], ["H", 0.6667, 0.1667, 0.3271], ["H", 0.8333, 0.5, 0.3271], ["H", 0.0, 0.8333, 0.3271], ["H", 1.0, 0.3333, 0.3271], ["Ga", 0.0058, 0.5026, 0.9988], ["Ga", 0.166, 0.8514, 0.0002], ["Ga", 0.0105, 0.9958, 0.9938], ["Ga", 0.1673, 0.33, 0.0004], ["Ga", 0.3336, 0.6678, 0.0017], ["Ga", 0.3135, 0.1437, 0.0008], ["Ga", 0.5016, 0.4958, 0.999], ["Ga", 0.6703, 0.8347, 0.0001], ["Ga", 0.5003, 0.9959, 0.0055], ["Ga", 0.6568, 0.3257, 0.0009], ["Ga", 0.8328, 0.6635, 0.0004], ["Ga", 0.8306, 0.164, 0.001], ["N", 0.166, 0.6747, 0.0117], ["N", 0.3377, 0.9962, 0.0164], ["N", 0.1595, 0.1651, 0.0136], ["N", 0.334, 0.4985, 0.0122], ["N", 0.5022, 0.8286, 0.014], ["N", 0.4882, 0.3204, 0.0124], ["N", 0.6669, 0.6651, 0.0126], ["N", 0.838, 0.0013, 0.0119], ["N", 0.6679, 0.1676, 0.015], ["N", 0.8309, 0.4925, 0.011], ["N", 0.992, 0.8294, 0.0138], ["N", 0.0005, 0.3337, 0.0117], ["Ga", 0.1663, 0.669, 0.0525], ["Ga", 0.3331, 0.9997, 0.0548], ["Ga", 0.1643, 0.1653, 0.0529], ["Ga", 0.3337, 0.499, 0.0527], ["Ga", 0.5009, 0.8322, 0.0538], ["Ga", 0.4975, 0.3309, 0.0526], ["Ga", 0.6671, 0.667, 0.0527], ["Ga", 0.8355, 0.0002, 0.0519], ["Ga", 0.6676, 0.1676, 0.0542], ["Ga", 0.8334, 0.4993, 0.0525], ["Ga", 0.999, 0.8344, 0.0529], ["Ga", 0.0002, 0.3331, 0.0526], ["N", 0.0, 0.5, 0.0661], ["N", 0.1667, 0.8333, 0.0661], ["N", 0.0, 0.0, 0.0661], ["N", 0.1667, 0.3333, 0.0661], ["N", 0.3333, 0.6667, 0.0661], ["N", 0.3333, 0.1667, 0.0661], ["N", 0.5, 0.5, 0.0661], ["N", 0.6667, 0.8333, 0.0661], ["N", 0.5, 0.0, 0.0661], ["N", 0.6667, 0.3333, 0.0661], ["N", 0.8333, 0.6667, 0.0661], ["N", 0.8333, 0.1667, 0.0661], ["Ga", 0.0, 0.5, 0.1061], ["Ga", 0.1667, 0.8333, 0.1061], ["Ga", 0.0, 0.0, 0.1061], ["Ga", 0.1667, 0.3333, 0.1061], ["Ga", 0.3333, 0.6667, 0.1061], ["Ga", 0.3333, 0.1667, 0.1061], ["Ga", 0.5, 0.5, 0.1061], ["Ga", 0.6667, 0.8333, 0.1061], ["Ga", 0.5, 0.0, 0.1061], ["Ga", 0.6667, 0.3333, 0.1061], ["Ga", 0.8333, 0.6667, 0.1061], ["Ga", 0.8333, 0.1667, 0.1061], ["N", 0.1667, 0.6667, 0.1192], ["N", 0.3333, 1.0, 0.1192], ["N", 0.1667, 0.1667, 0.1192], ["N", 0.3333, 0.5, 0.1192], ["N", 0.5, 0.8333, 0.1192], ["N", 0.5, 0.3333, 0.1192], ["N", 0.6667, 0.6667, 0.1192], ["N", 0.8333, 1.0, 0.1192], ["N", 0.6667, 0.1667, 0.1192], ["N", 0.8333, 0.5, 0.1192], ["N", 0.0, 0.8333, 0.1192], ["N", 1.0, 0.3333, 0.1192], ["Ga", 0.1667, 0.6667, 0.1592], ["Ga", 0.3333, 1.0, 0.1592], ["Ga", 0.1667, 0.1667, 0.1592], ["Ga", 0.3333, 0.5, 0.1592], ["Ga", 0.5, 0.8333, 0.1592], ["Ga", 0.5, 0.3333, 0.1592], ["Ga", 0.6667, 0.6667, 0.1592], ["Ga", 0.8333, 1.0, 0.1592], ["Ga", 0.6667, 0.1667, 0.1592], ["Ga", 0.8333, 0.5, 0.1592], ["Ga", 0.0, 0.8333, 0.1592], ["Ga", 1.0, 0.3333, 0.1592], ["N", 0.0, 0.5, 0.1723], ["N", 0.1667, 0.8333, 0.1723], ["N", 0.0, 0.0, 0.1723], ["N", 0.1667, 0.3333, 0.1723], ["N", 0.3333, 0.6667, 0.1723], ["N", 0.3333, 0.1667, 0.1723], ["N", 0.5, 0.5, 0.1723], ["N", 0.6667, 0.8333, 0.1723], ["N", 0.5, 0.0, 0.1723], ["N", 0.6667, 0.3333, 0.1723], ["N", 0.8333, 0.6667, 0.1723], ["N", 0.8333, 0.1667, 0.1723], ["Ga", 0.0, 0.5, 0.2123], ["Ga", 0.1667, 0.8333, 0.2123], ["Ga", 0.0, 0.0, 0.2123], ["Ga", 0.1667, 0.3333, 0.2123], ["Ga", 0.3333, 0.6667, 0.2123], ["Ga", 0.3333, 0.1667, 0.2123], ["Ga", 0.5, 0.5, 0.2123], ["Ga", 0.6667, 0.8333, 0.2123], ["Ga", 0.5, 0.0, 0.2123], ["Ga", 0.6667, 0.3333, 0.2123], ["Ga", 0.8333, 0.6667, 0.2123], ["Ga", 0.8333, 0.1667, 0.2123], ["N", 0.1667, 0.6667, 0.2253], ["N", 0.3333, 1.0, 0.2253], ["N", 0.1667, 0.1667, 0.2253], ["N", 0.3333, 0.5, 0.2253], ["N", 0.5, 0.8333, 0.2253], ["N", 0.5, 0.3333, 0.2253], ["N", 0.6667, 0.6667, 0.2253], ["N", 0.8333, 1.0, 0.2253], ["N", 0.6667, 0.1667, 0.2253], ["N", 0.8333, 0.5, 0.2253], ["N", 0.0, 0.8333, 0.2253], ["N", 1.0, 0.3333, 0.2253], ["H", 0.3333, 1.0, 0.2462], ["H", 0.1667, 0.1667, 0.2462], ["H", 0.3333, 0.5, 0.2462], ["H", 0.5, 0.8333, 0.2462], ["H", 0.6667, 0.6667, 0.2462], ["H", 0.6667, 0.1667, 0.2462], ["H", 0.8333, 0.5, 0.2462], ["H", 0.0, 0.8333, 0.2462], ["H", 1.0, 0.3333, 0.2462], ["O", 0.9492, 0.843, 0.6468], ["O", 0.9545, 0.5204, 0.7347], ["O", 0.5547, 0.9843, 0.7917], ["P", 0.3488, 0.4862, 0.62], ["O", 0.5087, 0.012, 0.9678], ["O", 0.2255, 0.4787, 0.9274], ["O", 0.8429, 0.9936, 0.6482], ["P", 0.7873, 0.8994, 0.9421], ["O", 0.6124, 0.6436, 0.7337], ["P", 0.9893, 0.0038, 0.6425], ["O", 0.5317, 0.6034, 0.6851], ["O", 0.9001, 0.6834, 0.9645], ["P", 0.2208, 0.3349, 0.9328], ["P", 0.918, 0.7497, 0.7064], ["O", 0.1433, 0.3417, 0.8662], ["O", 0.0426, 0.4844, 0.8857], ["O", 0.1091, 0.5118, 0.8349], ["P", 0.8615, 0.6805, 0.9344], ["O", 0.9387, 0.6157, 0.6438], ["P", 0.7141, 0.6998, 0.8272], ["O", 0.0245, 0.4941, 0.6135], ["O", 0.1666, 0.2164, 0.7327], ["O", 0.588, 0.9094, 0.6407], ["P", 0.8585, 0.608, 0.8377], ["O", 0.3084, 0.6157, 0.6868], ["P", 0.3925, 0.075, 0.6694], ["O", 0.2078, 0.1538, 0.8758], ["O", 0.9924, 0.7572, 0.9172], ["O", 0.8215, 0.6754, 0.6083], ["O", 0.6388, 0.2011, 0.8205], ["O", 0.0153, 0.7073, 0.6945], ["Sc", 0.563, 0.3976, 0.9329], ["O", 0.2638, 0.805, 0.87], ["P", 0.6331, 0.1376, 0.9551], ["O", 0.1181, 0.4142, 0.7232], ["O", 0.5535, 0.4874, 0.9646], ["O", 0.7771, 0.1649, 0.9636], ["O", 0.7785, 0.1016, 0.6104], ["O", 0.5113, 0.0745, 0.6137], ["O", 0.3576, 0.6254, 0.6139], ["O", 0.6228, 0.2724, 0.9609], ["O", 0.8895, 0.7089, 0.7376], ["O", 0.7053, 0.1495, 0.879], ["O", 0.6643, 0.8497, 0.9623], ["O", 0.0888, 0.09, 0.6643], ["O", 0.6109, 0.1016, 0.9245], ["Sc", 0.0971, 0.5677, 0.7035], ["P", 0.9577, 0.4131, 0.8189], ["O", 0.0146, 0.4646, 0.6661], ["O", 0.9617, 0.3648, 0.7919], ["O", 0.176, 0.2938, 0.9622], ["Sc", 0.4974, 0.6362, 0.7653], ["O", 0.47, 0.9998, 0.676], ["P", 0.4476, 0.8467, 0.7763], ["O", 0.6398, 0.3346, 0.6101], ["O", 0.0821, 0.7275, 0.7663], ["O", 0.9261, 0.9786, 0.9576], ["O", 0.7688, 0.9622, 0.9165], ["O", 0.696, 0.009, 0.8332], ["O", 0.4798, 0.4882, 0.6096], ["O", 0.1956, 0.6839, 0.9255], ["P", 0.4179, 0.9056, 0.8673], ["P", 0.6198, 0.5697, 0.708], ["O", 0.5226, 0.826, 0.7524], ["O", 0.9144, 0.3104, 0.8454], ["P", 0.5988, 0.0541, 0.8211], ["O", 0.3894, 0.7153, 0.7931], ["O", 0.8281, 0.548, 0.7768], ["O", 0.0981, 0.2322, 0.9133], ["O", 0.961, 0.9016, 0.7047], ["P", 0.2094, 0.8268, 0.7467], ["O", 0.5879, 0.2848, 0.8998], ["Sc", 0.1546, 0.0679, 0.7068], ["O", 0.8761, 0.735, 0.8197], ["O", 0.3288, 0.6585, 0.9639], ["O", 0.3364, 0.8908, 0.7681], ["O", 0.7731, 0.7552, 0.9312], ["O", 0.3443, 0.4627, 0.6521], ["O", 0.0862, 0.8055, 0.6103], ["O", 0.4991, 0.2191, 0.6524], ["O", 0.7655, 0.5342, 0.9238], ["P", 0.7231, 0.963, 0.626], ["O", 0.3552, 0.3453, 0.9242], ["O", 0.3104, 0.3954, 0.7001], ["O", 0.1914, 0.9436, 0.7361], ["O", 0.9497, 0.0968, 0.8737], ["O", 0.1825, 0.9997, 0.9764], ["P", 0.9283, 0.6079, 0.7546], ["O", 0.7211, 0.7928, 0.8498], ["P", 0.9513, 0.7368, 0.6257], ["Sc", 0.3801, 0.8674, 0.6388], ["O", 0.4447, 0.0378, 0.8855], ["O", 0.8712, 0.4902, 0.8233], ["O", 0.0269, 0.0383, 0.6126], ["O", 0.9482, 0.6546, 0.8622], ["O", 0.2797, 0.9812, 0.6489], ["O", 0.4474, 0.9599, 0.8372], ["P", 0.5952, 0.1559, 0.8953], ["O", 0.1932, 0.6881, 0.6461], ["O", 0.3726, 0.1963, 0.6087], ["O", 0.6973, 0.5547, 0.8417], ["O", 0.6255, 0.6705, 0.8028], ["O", 0.2122, 0.3611, 0.6103], ["P", 0.2006, 0.5849, 0.9457], ["O", 0.3413, 0.1286, 0.6925], ["O", 0.0643, 0.501, 0.9618], ["O", 0.7673, 0.666, 0.6934], ["O", 0.2352, 0.7391, 0.7269], ["O", 0.5812, 0.4236, 0.7095], ["O", 0.7165, 0.8481, 0.6074], ["P", 0.3704, 0.5272, 0.6813], ["Sc", 0.7352, 0.9717, 0.8719], ["P", 0.506, 0.2077, 0.6206], ["O", 0.3369, 0.836, 0.5978], ["P", 0.0512, 0.5615, 0.6419], ["O", 0.3312, 0.4629, 0.7506], ["Sc", 0.0928, 0.6932, 0.8926], ["P", 0.2245, 0.3716, 0.7289], ["O", 0.5158, 0.8574, 0.8768], ["P", 0.0994, 0.1873, 0.8815], ["P", 0.0562, 0.4129, 0.8613]]}, "definitions": "The barrier for holes is the channel's valence edge less the insulator's, and that for electrons is the insulator's conduction edge less the channel's. By our own rule, the glass's valence edge passes over one filled level for every 20 anions, which in oxides usually puts it 0.2 to 0.7 eV under the highest, and with nitrogen can put it further. Its conduction edge passes over up to as many empty levels that are spread over fewer than ten atoms.", "run_times": ["r²SCAN and HSE06 on the channel's crystal (4 atoms): 11 s on 16 vCPUs (Intel Xeon).", "melt, quench and vibrations of the glass with PET-MAD, 6 runs (112 atoms): 2,142 to 3,061 s each on 4 vCPUs (AMD EPYC).", "r²SCAN relaxation of the glass in the DFT code, 5 runs (112 atoms): 196 to 743 s each on 16 vCPUs (AMD EPYC, Intel Xeon).", "levels of the glass in the DFT code, once with HSE06 and twice with dielectric-dependent PBE0, 5 runs (112 atoms): 290 to 446 s each on 16 vCPUs (AMD EPYC, Intel Xeon).", "r²SCAN relaxation of the glass in the DFT code, with no result: 1,686 s on 16 vCPUs (Intel Xeon).", "melt and quench of the insulator on the channel with PET-MAD, 10 runs (289 atoms): 898 to 2,564 s each on 16 vCPUs (AMD EPYC, Intel Xeon).", "r²SCAN relaxation of the stack in the DFT code, 10 runs (379 atoms): 426 to 1,773 s each on 16 vCPUs (AMD EPYC, Intel Xeon)."]}